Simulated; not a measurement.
{"formula": "Y2O2Te", "space_group": "Fddd", "property": "elastic stiffness", "method": {"name": "r²SCAN, from the stresses under strains of about 1% with the atoms relaxed, at 0 K", "program": "dft", "known_error": "In our tests of r²SCAN on semiconductors and insulators without moments, the bulk modulus was typically 6% from the measured one (167 crystals), and the shear modulus 4%, mostly too high (57)."}, "notes": ["The constants are the independent ones, in Voigt's notation, with x along a and y in the plane of a and b.", "The first three moduli are a polycrystal's, as Hill's means of Reuss's and Voigt's bounds, and they give the sound speeds and the Debye temperature. The hydrostatic bulk modulus is a single crystal's, in the limit of zero pressure. The minimum conductivity is Cahill's estimate of what vibrations alone would carry in the same solid fully disordered, at high temperature, and isn't the crystal's.", "An elastically stable crystal can still have unstable vibrations.", "The values leave out spin–orbit coupling.", "The remaining notes are on the crystal's structure and ground state.", "The gap in r²SCAN is typically 20 to 30% too narrow, by our tests.", "With spin–orbit coupling a gap in r²SCAN is usually too narrow, so it needn't be nearer the real one than the gap without."], "caution": "The crystal's structure or ground state is in some doubt; see the notes after the results.", "values": {"bulk_modulus_GPa": 109, "shear_modulus_GPa": 44.1, "young_modulus_GPa": 117, "poisson_ratio": 0.32, "elastically_stable": true, "elastic_constants_GPa": {"C11": 138, "C12": 79.5, "C13": 90.3, "C22": 202, "C23": 65.3, "C33": 180, "C44": 33.1, "C55": 67.1, "C66": 37.6}, "density_g_per_cm3": 5.93, "hydrostatic_bulk_modulus_GPa": 109, "bulk_modulus_bounds_GPa": [109, 110], "shear_modulus_bounds_GPa": [41.7, 46.6], "universal_anisotropy_index": 0.6, "bulk_over_shear_modulus": 2.48, "young_moduli_along_x_y_z_GPa": [80.8, 155, 120], "linear_compressibilities_along_x_y_z_per_TPa": [4.1, 2.49, 2.6], "longitudinal_sound_speed_km_per_s": 5.33, "transverse_sound_speed_km_per_s": 2.73, "mean_sound_speed_km_per_s": 3.06, "debye_temperature_K": 342, "minimum_lattice_thermal_conductivity_W_per_m_K": 0.85}, "structure": {"origin_choice": 2, "cell": {"a": 7.129, "b": 10.046, "c": 10.552}, "sites": [["Y", "16f", 0.125, 0.4454, 0.125], ["O", "16g", 0.125, 0.125, 0.4929], ["Te", "8a", 0.125, 0.125, 0.125]], "relaxed_in": "r²SCAN", "starting_structure": "a calculated one from the Alexandria database"}, "ground_state": {"method": "r²SCAN", "program": "dft", "energy_above_hull_meV_per_atom": 71, "magnetic_order": "none"}, "notes_on_the_results": {"notes": ["The remaining notes are on the crystal's structure and ground state.", "The crystal lies 71 meV per atom above another structure of this formula, one from the Materials Project in space group I4/mmm."]}, "run_times": {"this_property": ["r²SCAN relaxation in a fixed cell for the elastic constants, 6 runs (10 atoms, 105 k-points, 4 steps): 5 to 8 s each on 16 vCPUs, summing to 40 s.", "r²SCAN relaxation in a fixed cell for the elastic constants (10 atoms, 105 k-points, 1 step): 14 s on 4 vCPUs (Intel Xeon).", "Together these used 12 vCPU-minutes."]}}